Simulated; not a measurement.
{"formula": "Ba2PtGaAl2", "space_group": "P4mm", "property": "electric field gradients and quadrupole couplings", "method": {"name": "r²SCAN", "program": "dft", "known_error": "These runs use's own PAW data, which differ from the ground state's."}, "notes": ["The gradients are for atoms at rest. Vzz is the tensor's principal value of largest size. A coupling is the size of eQVzz/h, for the isotope's tabulated quadrupole moment Q (Stone, IAEA, INDC(NDS)-0833, 2021). A site's number counts its element's sites in the structure's order.", "Spin–orbit coupling is left out, which can move the gradients at and beside Pt. In our tests it moved some heavy elements' by next to nothing, and Bi's in Bi₂Se₃ by over half.", "We haven't compared a gradient at Pt with measurement, so the known error doesn't cover it."], "caution": "Some of these results are doubtful; see the notes after them.", "structure": {"cell": {"a": 4.409, "c": 8.541}, "sites": [["Ba", "1a", 0, 0, 0], ["Ba", "1b", 0.5, 0.5, 0.3629], ["Pt", "1a", 0, 0, 0.5348], ["Ga", "1b", 0.5, 0.5, 0.8625], ["Al", "2c", 0.5, 0, 0.6778]], "relaxed_in": "r²SCAN", "starting_structure": "a calculated one from the Open Quantum Materials Database"}, "values": {"sites": {"Ba1": {"Vzz_1e21_V_per_m2": 6.05, "asymmetry": 0.0, "isotope": "137Ba", "quadrupole_coupling_size_MHz": 34.5, "highest_NQR_line_MHz": 17.2}, "Ba2": {"Vzz_1e21_V_per_m2": 3.27, "asymmetry": 0.0, "isotope": "137Ba", "quadrupole_coupling_size_MHz": 18.6, "highest_NQR_line_MHz": 9.32}, "Pt": {"Vzz_1e21_V_per_m2": 10.5, "asymmetry": 0.0, "Vzz_axis": "along c"}, "Ga": {"Vzz_1e21_V_per_m2": 1.61, "asymmetry": 0.0, "isotope": "69Ga", "quadrupole_coupling_size_MHz": 6.66, "highest_NQR_line_MHz": 3.33}, "Al": {"Vzz_1e21_V_per_m2": 1.82, "asymmetry": 0.12, "isotope": "27Al", "quadrupole_coupling_size_MHz": 6.45, "highest_NQR_line_MHz": 1.93}}}, "ground_state": {"method": "r²SCAN", "program": "dft", "energy_above_hull_meV_per_atom": 65, "magnetic_order": "none"}, "notes_on_the_results": {"notes": ["By Löwdin's projections in the DFT code, Pt's d orbitals hold 9.10 electrons, and dxy + dx²−y² − (dxz + dyz)/2 − dz² is −0.05, with z along the axis of Vzz. These counts move charge from anions to cations, so they compare only between sites with like neighbours, and to about 0.03 electron. A positive imbalance makes Vzz more positive, but uneven p orbitals, which aren't counted, often outweigh it.", "The gradient at Pt is what is left of large parts that cancel.", "At Ba1, Ba2, Ga and Al, a coarser mesh of k-points may change the gradient by up to a quarter, or by 0.04 × 10²¹ V/m² where it is small."]}, "run_times": {"this_property": ["r²SCAN single point with electric field gradients (6 atoms, 2,366 k-points): 95 s on 4 vCPUs (Intel Xeon).", "r²SCAN single point with electric field gradients on a coarser k-mesh as a check (6 atoms, 1,152 k-points): 50 s on 4 vCPUs (Intel Xeon).", "r²SCAN single point (6 atoms, 512 k-points): 18 s on 4 vCPUs (AMD EPYC).", "Together these used 11 vCPU-minutes."]}}